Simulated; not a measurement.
{"formula": "PdGe13Si17P", "space_group": "P1", "property": "orbital make-up of the electronic states", "method": {"name": "r²SCAN, with Löwdin's projections of the states", "program": "our DFT code", "known_error": "In our tests on 61 crystals, our DFT code and VASP agreed within 0.05 eV on a centre and 1 point on a share nine times in ten, but another choice of orbitals often changes a share by 10 to 60% of itself, and typically moves a centre by 0.1 eV, or by 0.3 for an early metal's d and 0.7 for a metal's p."}, "notes": ["Our DFT code projects the states on free atoms' orbitals, made orthogonal by Löwdin's method, and our own script averages over energy, so counts and shares are approximate.", "A shell's centre is the mean energy of the middle 80% of its filled states, over all its element's atoms, and its marks are the means around their 10% and 90% points. Its count includes its share of the bonds, so a formally empty shell has one too.", "Energies are from the Fermi level, and states are counted down to −12 eV, or −17 for Ge 4s, Ge 4p, Si 3p and P 3p. A shell may have gaps between its marks, so its centre is a mean and needn't be a level. Weight in a distant band can pull a mark far out, and the centre too.", "Densities of states are of both spins, and are converged to about 5%, except beside narrow peaks and in dips. Those at the Fermi level are averaged over about 0.1 eV, so beside a steep edge they take in its tail.", "The rest of the states lies in shells that aren't named, such as most elements' outer s, or in no orbital, as between the atoms. Most metals' empty p shells aren't projected on, so their neighbours' counts and shares take in part of that weight."], "structure": {"cell": {"a": 6.817, "b": 10.234, "c": 10.297, "alpha": 81.12, "beta": 83.95, "gamma": 71.57}, "sites": [["Pd", "1a", 0.0019, 0.0049, -0.001], ["Ge", "1a", 0.3464, 0.8023, 0.3464], ["Ge", "1a", 0.3509, 0.6697, 0.7211], ["Ge", "1a", 0.3491, 0.2903, 0.8569], ["Ge", "1a", 0.4728, 0.1839, 0.4279], ["Ge", "1a", 0.4871, 0.0513, 0.8056], ["Ge", "1a", 0.4837, 0.6831, 0.9309], ["Ge", "1a", 0.4787, 0.5602, 0.3043], ["Ge", "1a", 0.8445, 0.3555, 0.6645], ["Ge", "1a", 0.8627, 0.9705, 0.8026], ["Ge", "1a", 0.8614, 0.6023, 0.9147], ["Ge", "1a", 0.97, 0.3572, 0.8772], ["Ge", "1a", 0.9782, 0.1159, 0.6178], ["Ge", "1a", 0.9762, 0.5023, 0.4891], ["Si", "1a", 0.3389, 0.5499, 0.1041], ["Si", "1a", 0.3359, 0.172, 0.2224], ["Si", "1a", 0.3504, 0.0399, 0.6025], ["Si", "1a", 0.3492, 0.4194, 0.478], ["Si", "1a", 0.4636, 0.3175, 0.0607], ["Si", "1a", 0.4724, 0.4314, 0.6792], ["Si", "1a", 0.4816, 0.8127, 0.5497], ["Si", "1a", 0.4804, 0.9404, 0.1707], ["Si", "1a", 0.8247, 0.2241, 0.0551], ["Si", "1a", 0.8452, 0.8759, 0.1557], ["Si", "1a", 0.8488, 0.7392, 0.5332], ["Si", "1a", 0.8472, 0.1098, 0.412], ["Si", "1a", 0.8519, 0.4883, 0.284], ["Si", "1a", 0.9708, 0.881, 0.3607], ["Si", "1a", 0.9683, 0.2527, 0.2426], ["Si", "1a", 0.9789, 0.7444, 0.7358], ["Si", "1a", 0.9734, 0.6369, 0.1166], ["P", "1a", 0.3636, 0.9138, 0.9788]], "relaxed_in": "r²SCAN", "starting_structure": "a calculated one from the Open Quantum Materials Database"}, "values": {"filled_shells": {"Pd 4d": {"electrons_per_atom": 9.2, "centre_eV": -3.93, "lower_mark_eV": -5.5, "upper_mark_eV": -2.1}, "Ge 4s": {"electrons_per_atom": 1.3, "centre_eV": -9.5, "lower_mark_eV": -12.2, "upper_mark_eV": -5.1}, "Ge 4p": {"electrons_per_atom": 2.7, "centre_eV": -3.93, "lower_mark_eV": -9.2, "upper_mark_eV": -1.5}, "Si 3p": {"electrons_per_atom": 2.7, "centre_eV": -4.09, "lower_mark_eV": -9.1, "upper_mark_eV": -1.6}, "P 3p": {"electrons_per_atom": 3.6, "centre_eV": -4.28, "lower_mark_eV": -8.4, "upper_mark_eV": -1.2}}, "states_at_the_fermi_level_per_eV_per_atom": 0.14, "mean_states_per_eV_per_atom_in_ranges_from_the_fermi_level": {"−1.5 to 0 eV": 0.17, "−0.3 to 0 eV": 0.13, "0 to 0.3 eV": 0.1, "0 to 1.5 eV": 0.19}, "shares_at_the_fermi_level_percent": {"Si 3p": 35, "Ge 4p": 29, "Pd 4d": 12, "Ge 4s": 7, "P 3p": 3, "the rest": 14}, "states_at_the_fermi_level_per_eV_per_atom_of_its_element": {"Pd 4d": 0.54, "Ge 4s": 0.023, "Ge 4p": 0.1, "Si 3p": 0.094, "P 3p": 0.15}}, "ground_state": {"method": "r²SCAN", "program": "our DFT code", "energy_above_hull_meV_per_atom": 62, "magnetic_order": "none"}, "notes_on_the_results": {"notes": ["Within 1.5 eV of the Fermi level the density of states, per eV and atom and averaged over about 0.1 eV, is highest (0.41) at the upper end of that range. Within 1.5 eV of the Fermi level it is lowest (0.052) at −0.35 eV."]}, "run_times": {"this_property": ["Our DFT code, r²SCAN single point with density of states (32 atoms, 96 k-points, 490-point k-mesh for the density of states): 7.9 min on 16 vCPUs (AMD EPYC)."]}}